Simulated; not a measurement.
{"material": "amorphous Si₀.₉Sc₀.₁O₁.₉₅ on 4H-SiC", "family": "amorphous insulators on GaN and silicon carbide", "design": {"channel": "4H-SiC", "host": "Si", "guest": "Sc", "share": 0.1, "nitrogen": 0}, "what": "one periodic stack of amorphous Si₀.₉Sc₀.₁O₁.₉₅ and 4H-SiC(0001), with two interfaces", "formula": "Sc4C120H24O84Si153", "method": "Quenched from the melt with the learned potential PET-MAD, and partly relaxed in r²SCAN with the channel's inner planes held. The barriers use this stack's line-up, HSE06 edges for the channel, and dielectric-dependent PBE0 edges for the vibrating glass. The channel is two mirrored halves, whose backs are capped with hydrogen and face each other across a gap.", "check_against_measurements": {"summary": "Barriers for holes were compared with 18 photoemission values from three groups, mostly of simple oxides on GaN. A change of insulator within one group's values was 0.63 eV off, against 1.03 eV for predicting no change, but among the metal oxides alone it was hardly better than predicting no change. Barriers for electrons failed the same check (1.6 eV off, no better than no change), and oxynitrides, the interface's own dipole and the other properties are unchecked.", "properties": {"barrier for holes": {"bar": "missed, with an error in a change of 0.63 eV, where 0.5 was allowed and predicting no change gives 1.03", "least_change_taken_as_resolved": "0.65 eV"}}, "failed": {"barrier for electrons": "an error in a change of 1.63 eV, against a bar of 0.50 and 1.60 for predicting no change"}}, "known_limit": "Against 12 measured cases on GaN and SiC, ten of this method's conduction edges were within about 0.8 eV, as often high as low. MgO's was about 3 eV too low, and that of an oxide of Al and Ti 1.5 eV too high. So a change in the barrier for electrons between insulators was no better than predicting none.", "caveats": ["By our own rule, a cell is partly crystallised if its cations' strongest Bragg peak is over half a perfect crystal's. Glassy ones have 0.15 to 0.4 of it, and some lie between.", "The hybrid's gaps of these glasses can miss those of real films by about 2 eV either way. Silica's is 9.9 eV against a measured 8.9 (Afanas'ev and Stesmans, 2000), and MgO's barriers on GaN are 2.3 eV for holes and 0.1 for electrons, against a measured 1.2 and 2.8 (Supardan and colleagues, 2019)."], "against_photoemission": "This very pair wasn't compared. In the check's SiO₂ on 4H-SiC, the insulator's conduction edge over the channel's valence edge is 0.13 eV above one group's measured value, and the barrier for holes is 0.88 eV above one group's measured value. This design may miss by another amount.", "quench_ps": 13.8, "partly_crystallised": false, "strongest_bragg_peak_of_the_cations": 0.245, "barriers_ev": {"electrons": 1.83, "holes": 4.163}, "r2scan_gap_at_one_k_point_ev": 3.065, "largest_force_left_ev_angstrom": 0.059, "structure_from_learned_potential": {"lattice_angstrom": [[9.228, 5.328, 0.0], [-9.228, 5.328, 0.0], [0.0, 0.0, 46.212]], "sites_fractional": [["Si", 0.0002, 0.4979, 0.5939], ["Si", 0.1615, 0.8357, 0.5944], ["Si", 0.9995, 0.0029, 0.5912], ["Si", 0.1652, 0.3315, 0.592], ["Si", 0.3305, 0.6666, 0.5955], ["Si", 0.3327, 0.1684, 0.5912], ["Si", 0.4975, 0.4982, 0.5936], ["Si", 0.6666, 0.8421, 0.595], ["Si", 0.4987, 0.0015, 0.5926], ["Si", 0.6642, 0.3351, 0.5926], ["Si", 0.8363, 0.6737, 0.5949], ["Si", 0.8344, 0.1713, 0.5911], ["C", 0.166, 0.6699, 0.5809], ["C", 0.3309, 0.999, 0.5802], ["C", 0.1665, 0.1667, 0.5783], ["C", 0.3333, 0.5024, 0.5801], ["C", 0.4976, 0.8332, 0.5803], ["C", 0.4996, 0.3357, 0.578], ["C", 0.6661, 0.671, 0.5824], ["C", 0.8321, 0.0021, 0.5789], ["C", 0.6648, 0.1689, 0.5788], ["C", 0.8331, 0.5035, 0.5812], ["C", 0.9987, 0.8348, 0.5786], ["C", 0.0001, 0.3341, 0.5782], ["Si", 0.1668, 0.6675, 0.5394], ["Si", 0.3326, 0.9992, 0.5387], ["Si", 0.1666, 0.1667, 0.5379], ["Si", 0.3335, 0.5009, 0.539], ["Si", 0.4994, 0.8327, 0.5391], ["Si", 0.4999, 0.3339, 0.538], ["Si", 0.6667, 0.6678, 0.5396], ["Si", 0.8327, 0.9999, 0.5383], ["Si", 0.6661, 0.1672, 0.5382], ["Si", 0.8334, 0.501, 0.5393], ["Si", 0.9997, 0.8329, 0.5384], ["Si", 0.0, 0.3335, 0.5381], ["C", 0.1667, 0.5, 0.525], ["C", 0.3333, 0.8333, 0.525], ["C", 0.1667, 1.0, 0.525], ["C", 0.3333, 0.3333, 0.525], ["C", 0.5, 0.6667, 0.525], ["C", 0.5, 0.1667, 0.525], ["C", 0.6667, 0.5, 0.525], ["C", 0.8333, 0.8333, 0.525], ["C", 0.6667, 1.0, 0.525], ["C", 0.8333, 0.3333, 0.525], ["C", 0.0, 0.6667, 0.525], ["C", 0.0, 0.1667, 0.525], ["Si", 0.1667, 0.5, 0.484], ["Si", 0.3333, 0.8333, 0.484], ["Si", 0.1667, 1.0, 0.484], ["Si", 0.3333, 0.3333, 0.484], ["Si", 0.5, 0.6667, 0.484], ["Si", 0.5, 0.1667, 0.484], ["Si", 0.6667, 0.5, 0.484], ["Si", 0.8333, 0.8333, 0.484], ["Si", 0.6667, 1.0, 0.484], ["Si", 0.8333, 0.3333, 0.484], ["Si", 0.0, 0.6667, 0.484], ["Si", 0.0, 0.1667, 0.484], ["C", 0.1667, 0.6667, 0.4704], ["C", 0.3333, 0.0, 0.4704], ["C", 0.1667, 0.1667, 0.4704], ["C", 0.3333, 0.5, 0.4704], ["C", 0.5, 0.8333, 0.4704], ["C", 0.5, 0.3333, 0.4704], ["C", 0.6667, 0.6667, 0.4704], ["C", 0.8333, 0.0, 0.4704], ["C", 0.6667, 0.1667, 0.4704], ["C", 0.8333, 0.5, 0.4704], ["C", 0.0, 0.8333, 0.4704], ["C", 0.0, 0.3333, 0.4704], ["Si", 0.1667, 0.6667, 0.4295], ["Si", 0.3333, 0.0, 0.4295], ["Si", 0.1667, 0.1667, 0.4295], ["Si", 0.3333, 0.5, 0.4295], ["Si", 0.5, 0.8333, 0.4295], ["Si", 0.5, 0.3333, 0.4295], ["Si", 0.6667, 0.6667, 0.4295], ["Si", 0.8333, 0.0, 0.4295], ["Si", 0.6667, 0.1667, 0.4295], ["Si", 0.8333, 0.5, 0.4295], ["Si", 0.0, 0.8333, 0.4295], ["Si", 0.0, 0.3333, 0.4295], ["C", 1.0, 0.5, 0.4161], ["C", 0.1667, 0.8333, 0.4161], ["C", 0.0, 0.0, 0.4161], ["C", 0.1667, 0.3333, 0.4161], ["C", 0.3333, 0.6667, 0.4161], ["C", 0.3333, 0.1667, 0.4161], ["C", 0.5, 0.5, 0.4161], ["C", 0.6667, 0.8333, 0.4161], ["C", 0.5, 1.0, 0.4161], ["C", 0.6667, 0.3333, 0.4161], ["C", 0.8333, 0.6667, 0.4161], ["C", 0.8333, 0.1667, 0.4161], ["Si", 1.0, 0.5, 0.3751], ["Si", 0.1667, 0.8333, 0.3751], ["Si", 0.0, 0.0, 0.3751], ["Si", 0.1667, 0.3333, 0.3751], ["Si", 0.3333, 0.6667, 0.3751], ["Si", 0.3333, 0.1667, 0.3751], ["Si", 0.5, 0.5, 0.3751], ["Si", 0.6667, 0.8333, 0.3751], ["Si", 0.5, 1.0, 0.3751], ["Si", 0.6667, 0.3333, 0.3751], ["Si", 0.8333, 0.6667, 0.3751], ["Si", 0.8333, 0.1667, 0.3751], ["C", 0.1667, 0.6667, 0.3614], ["C", 0.3333, 0.0, 0.3614], ["C", 0.1667, 0.1667, 0.3614], ["C", 0.3333, 0.5, 0.3614], ["C", 0.5, 0.8333, 0.3614], ["C", 0.5, 0.3333, 0.3614], ["C", 0.6667, 0.6667, 0.3614], ["C", 0.8333, 0.0, 0.3614], ["C", 0.6667, 0.1667, 0.3614], ["C", 0.8333, 0.5, 0.3614], ["C", 0.0, 0.8333, 0.3614], ["C", 0.0, 0.3333, 0.3614], ["H", 0.1667, 0.6667, 0.3383], ["H", 0.3333, 0.0, 0.3383], ["H", 0.1667, 0.1667, 0.3383], ["H", 0.3333, 0.5, 0.3383], ["H", 0.5, 0.8333, 0.3383], ["H", 0.5, 0.3333, 0.3383], ["H", 0.6667, 0.6667, 0.3383], ["H", 0.8333, 0.0, 0.3383], ["H", 0.6667, 0.1667, 0.3383], ["H", 0.8333, 0.5, 0.3383], ["H", 0.0, 0.8333, 0.3383], ["H", 0.0, 0.3333, 0.3383], ["Si", 0.005, 0.4997, 0.9988], ["Si", 0.1686, 0.8362, 0.0019], ["Si", 0.9992, 0.0046, 0.0007], ["Si", 0.1669, 0.3322, 0.0021], ["Si", 0.3317, 0.6648, 0.0013], ["Si", 0.3407, 0.1649, 0.9985], ["Si", 0.494, 0.4988, 0.9984], ["Si", 0.6602, 0.8318, 0.9983], ["Si", 0.4999, 0.0001, 0.0023], ["Si", 0.6697, 0.3376, 0.0018], ["Si", 0.8391, 0.667, 0.9966], ["Si", 0.8268, 0.1747, 0.9988], ["C", 0.1666, 0.6676, 0.0138], ["C", 0.3341, 0.001, 0.0149], ["C", 0.1713, 0.1658, 0.0132], ["C", 0.3334, 0.5001, 0.0153], ["C", 0.4987, 0.8321, 0.0141], ["C", 0.4997, 0.3358, 0.0128], ["C", 0.6679, 0.666, 0.0102], ["C", 0.8282, 0.0025, 0.0117], ["C", 0.6639, 0.1685, 0.0153], ["C", 0.8395, 0.5048, 0.0131], ["C", 0.9979, 0.8344, 0.0127], ["C", 0.9989, 0.3322, 0.0138], ["Si", 0.1664, 0.6663, 0.0546], ["Si", 0.3335, 0.0007, 0.0551], ["Si", 0.1682, 0.1664, 0.0543], ["Si", 0.3337, 0.5001, 0.0551], ["Si", 0.5, 0.8329, 0.0547], ["Si", 0.4991, 0.3337, 0.0541], ["Si", 0.6672, 0.6664, 0.0532], ["Si", 0.8317, 0.0005, 0.0537], ["Si", 0.6666, 0.1671, 0.0551], ["Si", 0.835, 0.5017, 0.0541], ["Si", 0.9988, 0.8328, 0.0542], ["Si", 0.9992, 0.3331, 0.0544], ["C", 0.1667, 0.5, 0.068], ["C", 0.3333, 0.8333, 0.068], ["C", 0.1667, 1.0, 0.068], ["C", 0.3333, 0.3333, 0.068], ["C", 0.5, 0.6667, 0.068], ["C", 0.5, 0.1667, 0.068], ["C", 0.6667, 0.5, 0.068], ["C", 0.8333, 0.8333, 0.068], ["C", 0.6667, 1.0, 0.068], ["C", 0.8333, 0.3333, 0.068], ["C", 0.0, 0.6667, 0.068], ["C", 0.0, 0.1667, 0.068], ["Si", 0.1667, 0.5, 0.109], ["Si", 0.3333, 0.8333, 0.109], ["Si", 0.1667, 1.0, 0.109], ["Si", 0.3333, 0.3333, 0.109], ["Si", 0.5, 0.6667, 0.109], ["Si", 0.5, 0.1667, 0.109], ["Si", 0.6667, 0.5, 0.109], ["Si", 0.8333, 0.8333, 0.109], ["Si", 0.6667, 1.0, 0.109], ["Si", 0.8333, 0.3333, 0.109], ["Si", 0.0, 0.6667, 0.109], ["Si", 0.0, 0.1667, 0.109], ["C", 0.1667, 0.6667, 0.1226], ["C", 0.3333, 0.0, 0.1226], ["C", 0.1667, 0.1667, 0.1226], ["C", 0.3333, 0.5, 0.1226], ["C", 0.5, 0.8333, 0.1226], ["C", 0.5, 0.3333, 0.1226], ["C", 0.6667, 0.6667, 0.1226], ["C", 0.8333, 0.0, 0.1226], ["C", 0.6667, 0.1667, 0.1226], ["C", 0.8333, 0.5, 0.1226], ["C", 0.0, 0.8333, 0.1226], ["C", 0.0, 0.3333, 0.1226], ["Si", 0.1667, 0.6667, 0.1635], ["Si", 0.3333, 0.0, 0.1635], ["Si", 0.1667, 0.1667, 0.1635], ["Si", 0.3333, 0.5, 0.1635], ["Si", 0.5, 0.8333, 0.1635], ["Si", 0.5, 0.3333, 0.1635], ["Si", 0.6667, 0.6667, 0.1635], ["Si", 0.8333, 0.0, 0.1635], ["Si", 0.6667, 0.1667, 0.1635], ["Si", 0.8333, 0.5, 0.1635], ["Si", 0.0, 0.8333, 0.1635], ["Si", 0.0, 0.3333, 0.1635], ["C", 1.0, 0.5, 0.177], ["C", 0.1667, 0.8333, 0.177], ["C", 0.0, 0.0, 0.177], ["C", 0.1667, 0.3333, 0.177], ["C", 0.3333, 0.6667, 0.177], ["C", 0.3333, 0.1667, 0.177], ["C", 0.5, 0.5, 0.177], ["C", 0.6667, 0.8333, 0.177], ["C", 0.5, 1.0, 0.177], ["C", 0.6667, 0.3333, 0.177], ["C", 0.8333, 0.6667, 0.177], ["C", 0.8333, 0.1667, 0.177], ["Si", 1.0, 0.5, 0.2179], ["Si", 0.1667, 0.8333, 0.2179], ["Si", 0.0, 0.0, 0.2179], ["Si", 0.1667, 0.3333, 0.2179], ["Si", 0.3333, 0.6667, 0.2179], ["Si", 0.3333, 0.1667, 0.2179], ["Si", 0.5, 0.5, 0.2179], ["Si", 0.6667, 0.8333, 0.2179], ["Si", 0.5, 1.0, 0.2179], ["Si", 0.6667, 0.3333, 0.2179], ["Si", 0.8333, 0.6667, 0.2179], ["Si", 0.8333, 0.1667, 0.2179], ["C", 0.1667, 0.6667, 0.2316], ["C", 0.3333, 0.0, 0.2316], ["C", 0.1667, 0.1667, 0.2316], ["C", 0.3333, 0.5, 0.2316], ["C", 0.5, 0.8333, 0.2316], ["C", 0.5, 0.3333, 0.2316], ["C", 0.6667, 0.6667, 0.2316], ["C", 0.8333, 0.0, 0.2316], ["C", 0.6667, 0.1667, 0.2316], ["C", 0.8333, 0.5, 0.2316], ["C", 0.0, 0.8333, 0.2316], ["C", 0.0, 0.3333, 0.2316], ["H", 0.1667, 0.6667, 0.2547], ["H", 0.3333, 0.0, 0.2547], ["H", 0.1667, 0.1667, 0.2547], ["H", 0.3333, 0.5, 0.2547], ["H", 0.5, 0.8333, 0.2547], ["H", 0.5, 0.3333, 0.2547], ["H", 0.6667, 0.6667, 0.2547], ["H", 0.8333, 0.0, 0.2547], ["H", 0.6667, 0.1667, 0.2547], ["H", 0.8333, 0.5, 0.2547], ["H", 0.0, 0.8333, 0.2547], ["H", 0.0, 0.3333, 0.2547], ["O", 0.8166, 0.1616, 0.6264], ["O", 0.2906, 0.0266, 0.6989], ["O", 0.3222, 0.5309, 0.6853], ["Si", 0.9993, 0.8592, 0.6429], ["O", 0.8626, 0.6904, 0.8965], ["O", 0.9819, 0.1161, 0.9133], ["Si", 0.4915, 0.3216, 0.6402], ["Si", 0.7545, 0.2972, 0.9415], ["O", 0.1245, 0.6207, 0.6751], ["Si", 0.979, 0.511, 0.6921], ["O", 0.6746, 0.0859, 0.674], ["O", 0.861, 0.6731, 0.9601], ["Si", 0.6599, 0.8376, 0.9291], ["Si", 0.6387, 0.2209, 0.7406], ["O", 0.3252, 0.6412, 0.9662], ["O", 0.3414, 0.2622, 0.7258], ["O", 0.3512, 0.1028, 0.8352], ["Si", 0.3103, 0.4914, 0.952], ["O", 0.7743, 0.2081, 0.7257], ["Si", 0.7029, 0.861, 0.8382], ["O", 0.3499, 0.1815, 0.6264], ["O", 0.6635, 0.1816, 0.8363], ["O", 0.3057, 0.6547, 0.8765], ["Sc", 0.0607, 0.4864, 0.9225], ["O", 0.0806, 0.9135, 0.8638], ["Si", 0.9907, 0.4554, 0.8326], ["O", 0.4979, 0.0002, 0.9672], ["O", 0.6276, 0.8189, 0.9633], ["O", 0.67, 0.8801, 0.6305], ["O", 0.1768, 0.8471, 0.9671], ["O", 0.2011, 0.3676, 0.7535], ["Si", 0.4552, 0.0867, 0.944], ["O", 0.1852, 0.1799, 0.6774], ["Si", 0.2081, 0.9491, 0.8396], ["O", 0.4546, 0.5878, 0.7387], ["O", 0.8603, 0.7082, 0.6305], ["O", 0.5614, 0.8321, 0.8568], ["O", 0.5039, 0.0659, 0.7296], ["O", 0.2549, 0.6238, 0.7649], ["O", 0.7938, 0.6205, 0.7847], ["O", 0.1229, 0.9097, 0.8089], ["O", 0.517, 0.0055, 0.6284], ["O", 0.4716, 0.2902, 0.6746], ["O", 0.8728, 0.2818, 0.9163], ["O", 0.8137, 0.862, 0.8623], ["Si", 0.5174, 0.5603, 0.8212], ["Si", 0.9075, 0.7119, 0.7598], ["Si", 0.1534, 0.6571, 0.7442], ["O", 0.5264, 0.7756, 0.6938], ["O", 0.2682, 0.7924, 0.7224], ["O", 0.6894, 0.9933, 0.9177], ["Si", 0.1966, 0.6588, 0.8533], ["O", 0.3406, 0.9616, 0.9216], ["Sc", 0.3479, 0.7344, 0.6733], ["O", 0.6791, 0.348, 0.9673], ["O", 0.007, 0.4797, 0.6279], ["O", 0.1575, 0.5692, 0.8223], ["O", 0.4014, 0.5149, 0.795], ["O", 0.0933, 0.9469, 0.9221], ["O", 0.3232, 0.6588, 0.6312], ["O", 0.8998, 0.0884, 0.6878], ["Si", 0.3322, 0.9672, 0.7277], ["Si", 0.9758, 0.988, 0.9326], ["O", 0.9993, 0.9949, 0.6265], ["O", 0.5972, 0.5586, 0.6966], ["Si", 0.8389, 0.1247, 0.9047], ["O", 0.8566, 0.4589, 0.8169], ["O", 0.1632, 0.3225, 0.6265], ["O", 0.8262, 0.4636, 0.9241], ["O", 0.2596, 0.9739, 0.7578], ["Sc", 0.538, 0.2198, 0.8141], ["O", 0.0026, 0.0248, 0.9661], ["Si", 0.7955, 0.1526, 0.8382], ["O", 0.496, 0.47, 0.6291], ["Si", 0.7839, 0.5596, 0.8163], ["O", 0.4631, 0.5548, 0.8545], ["O", 0.5968, 0.1913, 0.9252], ["O", 0.2481, 0.8242, 0.8475], ["O", 0.368, 0.1532, 0.963], ["O", 0.0162, 0.4944, 0.9639], ["O", 0.1415, 0.8504, 0.6303], ["Si", 0.4786, 0.6113, 0.7033], ["O", 0.9724, 0.8831, 0.7642], ["O", 0.8059, 0.2005, 0.9647], ["O", 0.6476, 0.3664, 0.7263], ["O", 0.7683, 0.0094, 0.8201], ["O", 0.8195, 0.6581, 0.7305], ["Si", 0.1773, 0.8663, 0.9329], ["O", 0.6397, 0.3294, 0.6282], ["Si", 0.3321, 0.5256, 0.7635], ["Si", 0.1967, 0.2189, 0.7453], ["O", 0.8166, 0.85, 0.9271], ["O", 0.0737, 0.6973, 0.9218], ["O", 0.1863, 0.1473, 0.777], ["O", 0.8354, 0.5234, 0.687], ["O", 0.8216, 0.1213, 0.8707], ["O", 0.541, 0.7088, 0.9079], ["Si", 0.6722, 0.03, 0.6412], ["O", 0.6017, 0.4594, 0.8211], ["O", 0.0654, 0.0926, 0.7263], ["O", 0.0332, 0.5229, 0.7255], ["O", 0.9518, 0.2909, 0.8292], ["O", 0.4608, 0.4944, 0.9629], ["Si", 0.0313, 0.0577, 0.6915], ["O", 0.0306, 0.5347, 0.8659], ["O", 0.1806, 0.3438, 0.9671], ["O", 0.9415, 0.3452, 0.682], ["O", 0.618, 0.2278, 0.7749], ["O", 0.0504, 0.6947, 0.7635], ["O", 0.8662, 0.674, 0.8411], ["Sc", 0.1407, 0.4474, 0.6526], ["Si", 0.9121, 0.7881, 0.8674], ["Si", 0.3278, 0.194, 0.6934], ["O", 0.9938, 0.9004, 0.6772], ["Si", 0.1342, 0.9762, 0.7775], ["O", 0.2435, 0.4813, 0.9206], ["Si", 0.8908, 0.6336, 0.9272], ["Si", 0.4695, 0.6848, 0.8756], ["O", 0.6487, 0.725, 0.8159], ["Si", 0.8193, 0.1804, 0.6937], ["Si", 0.7161, 0.5216, 0.7098]]}, "structure_after_r2scan": {"lattice_angstrom": [[9.228, 5.328, 0.0], [-9.228, 5.328, 0.0], [0.0, 0.0, 46.212]], "sites_fractional": [["Si", 0.0009, 0.4963, 0.5939], ["Si", 0.1621, 0.8339, 0.594], ["Si", 0.9996, 0.0009, 0.5912], ["Si", 0.1655, 0.3286, 0.5916], ["Si", 0.3312, 0.6643, 0.5951], ["Si", 0.333, 0.1665, 0.5911], ["Si", 0.4979, 0.4962, 0.5936], ["Si", 0.6668, 0.8401, 0.5947], ["Si", 0.4994, 0.0001, 0.5925], ["Si", 0.6648, 0.3331, 0.5925], ["Si", 0.8363, 0.6712, 0.5947], ["Si", 0.8347, 0.1695, 0.5909], ["C", 0.1665, 0.6682, 0.581], ["C", 0.3316, 0.9976, 0.5802], ["C", 0.1666, 0.1643, 0.5782], ["C", 0.3337, 0.5002, 0.5801], ["C", 0.4977, 0.8316, 0.5803], ["C", 0.5, 0.3339, 0.5779], ["C", 0.666, 0.6691, 0.5825], ["C", 0.8328, 0.0006, 0.5789], ["C", 0.6654, 0.1675, 0.5787], ["C", 0.8338, 0.5016, 0.5812], ["C", 0.9988, 0.8331, 0.5785], ["C", 0.0005, 0.3326, 0.5782], ["Si", 0.1668, 0.6672, 0.5394], ["Si", 0.3328, 0.9989, 0.5387], ["Si", 0.1666, 0.1661, 0.5379], ["Si", 0.3337, 0.5004, 0.539], ["Si", 0.4992, 0.8323, 0.539], ["Si", 0.5, 0.3336, 0.538], ["Si", 0.6666, 0.6674, 0.5396], ["Si", 0.833, 0.9996, 0.5383], ["Si", 0.6662, 0.167, 0.5382], ["Si", 0.8336, 0.5006, 0.5393], ["Si", 0.9998, 0.8327, 0.5383], ["Si", 1.0, 0.3331, 0.5381], ["C", 0.1667, 0.5, 0.525], ["C", 0.3333, 0.8333, 0.525], ["C", 0.1667, 1.0, 0.525], ["C", 0.3333, 0.3333, 0.525], ["C", 0.5, 0.6667, 0.525], ["C", 0.5, 0.1667, 0.525], ["C", 0.6667, 0.5, 0.525], ["C", 0.8333, 0.8333, 0.525], ["C", 0.6667, 1.0, 0.525], ["C", 0.8333, 0.3333, 0.525], ["C", 0.0, 0.6667, 0.525], ["C", 0.0, 0.1667, 0.525], ["Si", 0.1667, 0.5, 0.484], ["Si", 0.3333, 0.8333, 0.484], ["Si", 0.1667, 1.0, 0.484], ["Si", 0.3333, 0.3333, 0.484], ["Si", 0.5, 0.6667, 0.484], ["Si", 0.5, 0.1667, 0.484], ["Si", 0.6667, 0.5, 0.484], ["Si", 0.8333, 0.8333, 0.484], ["Si", 0.6667, 1.0, 0.484], ["Si", 0.8333, 0.3333, 0.484], ["Si", 0.0, 0.6667, 0.484], ["Si", 0.0, 0.1667, 0.484], ["C", 0.1667, 0.6667, 0.4704], ["C", 0.3333, 0.0, 0.4704], ["C", 0.1667, 0.1667, 0.4704], ["C", 0.3333, 0.5, 0.4704], ["C", 0.5, 0.8333, 0.4704], ["C", 0.5, 0.3333, 0.4704], ["C", 0.6667, 0.6667, 0.4704], ["C", 0.8333, 0.0, 0.4704], ["C", 0.6667, 0.1667, 0.4704], ["C", 0.8333, 0.5, 0.4704], ["C", 0.0, 0.8333, 0.4704], ["C", 0.0, 0.3333, 0.4704], ["Si", 0.1667, 0.6667, 0.4295], ["Si", 0.3333, 0.0, 0.4295], ["Si", 0.1667, 0.1667, 0.4295], ["Si", 0.3333, 0.5, 0.4295], ["Si", 0.5, 0.8333, 0.4295], ["Si", 0.5, 0.3333, 0.4295], ["Si", 0.6667, 0.6667, 0.4295], ["Si", 0.8333, 0.0, 0.4295], ["Si", 0.6667, 0.1667, 0.4295], ["Si", 0.8333, 0.5, 0.4295], ["Si", 0.0, 0.8333, 0.4295], ["Si", 0.0, 0.3333, 0.4295], ["C", 1.0, 0.5, 0.4161], ["C", 0.1667, 0.8333, 0.4161], ["C", 0.0, 0.0, 0.4161], ["C", 0.1667, 0.3333, 0.4161], ["C", 0.3333, 0.6667, 0.4161], ["C", 0.3333, 0.1667, 0.4161], ["C", 0.5, 0.5, 0.4161], ["C", 0.6667, 0.8333, 0.4161], ["C", 0.5, 1.0, 0.4161], ["C", 0.6667, 0.3333, 0.4161], ["C", 0.8333, 0.6667, 0.4161], ["C", 0.8333, 0.1667, 0.4161], ["Si", 1.0, 0.5, 0.3751], ["Si", 0.1667, 0.8333, 0.3751], ["Si", 0.0, 0.0, 0.3751], ["Si", 0.1667, 0.3333, 0.3751], ["Si", 0.3333, 0.6667, 0.3751], ["Si", 0.3333, 0.1667, 0.3751], ["Si", 0.5, 0.5, 0.3751], ["Si", 0.6667, 0.8333, 0.3751], ["Si", 0.5, 1.0, 0.3751], ["Si", 0.6667, 0.3333, 0.3751], ["Si", 0.8333, 0.6667, 0.3751], ["Si", 0.8333, 0.1667, 0.3751], ["C", 0.1667, 0.6667, 0.3614], ["C", 0.3333, 0.0, 0.3614], ["C", 0.1667, 0.1667, 0.3614], ["C", 0.3333, 0.5, 0.3614], ["C", 0.5, 0.8333, 0.3614], ["C", 0.5, 0.3333, 0.3614], ["C", 0.6667, 0.6667, 0.3614], ["C", 0.8333, 0.0, 0.3614], ["C", 0.6667, 0.1667, 0.3614], ["C", 0.8333, 0.5, 0.3614], ["C", 0.0, 0.8333, 0.3614], ["C", 0.0, 0.3333, 0.3614], ["H", 0.1667, 0.6667, 0.3383], ["H", 0.3333, 0.0, 0.3383], ["H", 0.1667, 0.1667, 0.3383], ["H", 0.3333, 0.5, 0.3383], ["H", 0.5, 0.8333, 0.3383], ["H", 0.5, 0.3333, 0.3383], ["H", 0.6667, 0.6667, 0.3383], ["H", 0.8333, 0.0, 0.3383], ["H", 0.6667, 0.1667, 0.3383], ["H", 0.8333, 0.5, 0.3383], ["H", 0.0, 0.8333, 0.3383], ["H", 0.0, 0.3333, 0.3383], ["Si", 0.004, 0.4984, 0.9993], ["Si", 0.1683, 0.835, 0.0019], ["Si", 0.9992, 0.0029, 0.0007], ["Si", 0.1662, 0.3311, 0.002], ["Si", 0.3316, 0.6641, 0.0014], ["Si", 0.3403, 0.1635, 0.9985], ["Si", 0.4943, 0.4978, 0.9986], ["Si", 0.6608, 0.8312, 0.9982], ["Si", 0.4996, 0.9988, 0.0023], ["Si", 0.6691, 0.3361, 0.0018], ["Si", 0.8386, 0.6656, 0.9969], ["Si", 0.8267, 0.1728, 0.9989], ["C", 0.1665, 0.6669, 0.0138], ["C", 0.3338, 0.9995, 0.0149], ["C", 0.1709, 0.165, 0.013], ["C", 0.3331, 0.4991, 0.0152], ["C", 0.499, 0.8312, 0.0139], ["C", 0.4996, 0.3348, 0.0127], ["C", 0.6681, 0.6653, 0.0102], ["C", 0.8287, 0.0013, 0.0116], ["C", 0.6637, 0.1672, 0.0152], ["C", 0.8384, 0.5032, 0.0132], ["C", 0.9981, 0.8335, 0.0128], ["C", 0.9986, 0.3309, 0.0138], ["Si", 0.1664, 0.6662, 0.0546], ["Si", 0.3334, 0.0005, 0.055], ["Si", 0.1683, 0.1663, 0.0543], ["Si", 0.3336, 0.4999, 0.0551], ["Si", 0.4999, 0.8327, 0.0546], ["Si", 0.4991, 0.3334, 0.0541], ["Si", 0.6672, 0.6661, 0.0532], ["Si", 0.8317, 0.0004, 0.0536], ["Si", 0.6664, 0.1668, 0.0551], ["Si", 0.8349, 0.5014, 0.0541], ["Si", 0.9988, 0.8326, 0.0541], ["Si", 0.9991, 0.3327, 0.0544], ["C", 0.1667, 0.5, 0.068], ["C", 0.3333, 0.8333, 0.068], ["C", 0.1667, 1.0, 0.068], ["C", 0.3333, 0.3333, 0.068], ["C", 0.5, 0.6667, 0.068], ["C", 0.5, 0.1667, 0.068], ["C", 0.6667, 0.5, 0.068], ["C", 0.8333, 0.8333, 0.068], ["C", 0.6667, 1.0, 0.068], ["C", 0.8333, 0.3333, 0.068], ["C", 0.0, 0.6667, 0.068], ["C", 0.0, 0.1667, 0.068], ["Si", 0.1667, 0.5, 0.109], ["Si", 0.3333, 0.8333, 0.109], ["Si", 0.1667, 1.0, 0.109], ["Si", 0.3333, 0.3333, 0.109], ["Si", 0.5, 0.6667, 0.109], ["Si", 0.5, 0.1667, 0.109], ["Si", 0.6667, 0.5, 0.109], ["Si", 0.8333, 0.8333, 0.109], ["Si", 0.6667, 1.0, 0.109], ["Si", 0.8333, 0.3333, 0.109], ["Si", 0.0, 0.6667, 0.109], ["Si", 0.0, 0.1667, 0.109], ["C", 0.1667, 0.6667, 0.1226], ["C", 0.3333, 0.0, 0.1226], ["C", 0.1667, 0.1667, 0.1226], ["C", 0.3333, 0.5, 0.1226], ["C", 0.5, 0.8333, 0.1226], ["C", 0.5, 0.3333, 0.1226], ["C", 0.6667, 0.6667, 0.1226], ["C", 0.8333, 0.0, 0.1226], ["C", 0.6667, 0.1667, 0.1226], ["C", 0.8333, 0.5, 0.1226], ["C", 0.0, 0.8333, 0.1226], ["C", 0.0, 0.3333, 0.1226], ["Si", 0.1667, 0.6667, 0.1635], ["Si", 0.3333, 0.0, 0.1635], ["Si", 0.1667, 0.1667, 0.1635], ["Si", 0.3333, 0.5, 0.1635], ["Si", 0.5, 0.8333, 0.1635], ["Si", 0.5, 0.3333, 0.1635], ["Si", 0.6667, 0.6667, 0.1635], ["Si", 0.8333, 0.0, 0.1635], ["Si", 0.6667, 0.1667, 0.1635], ["Si", 0.8333, 0.5, 0.1635], ["Si", 0.0, 0.8333, 0.1635], ["Si", 0.0, 0.3333, 0.1635], ["C", 1.0, 0.5, 0.177], ["C", 0.1667, 0.8333, 0.177], ["C", 0.0, 0.0, 0.177], ["C", 0.1667, 0.3333, 0.177], ["C", 0.3333, 0.6667, 0.177], ["C", 0.3333, 0.1667, 0.177], ["C", 0.5, 0.5, 0.177], ["C", 0.6667, 0.8333, 0.177], ["C", 0.5, 1.0, 0.177], ["C", 0.6667, 0.3333, 0.177], ["C", 0.8333, 0.6667, 0.177], ["C", 0.8333, 0.1667, 0.177], ["Si", 1.0, 0.5, 0.2179], ["Si", 0.1667, 0.8333, 0.2179], ["Si", 0.0, 0.0, 0.2179], ["Si", 0.1667, 0.3333, 0.2179], ["Si", 0.3333, 0.6667, 0.2179], ["Si", 0.3333, 0.1667, 0.2179], ["Si", 0.5, 0.5, 0.2179], ["Si", 0.6667, 0.8333, 0.2179], ["Si", 0.5, 1.0, 0.2179], ["Si", 0.6667, 0.3333, 0.2179], ["Si", 0.8333, 0.6667, 0.2179], ["Si", 0.8333, 0.1667, 0.2179], ["C", 0.1667, 0.6667, 0.2316], ["C", 0.3333, 0.0, 0.2316], ["C", 0.1667, 0.1667, 0.2316], ["C", 0.3333, 0.5, 0.2316], ["C", 0.5, 0.8333, 0.2316], ["C", 0.5, 0.3333, 0.2316], ["C", 0.6667, 0.6667, 0.2316], ["C", 0.8333, 0.0, 0.2316], ["C", 0.6667, 0.1667, 0.2316], ["C", 0.8333, 0.5, 0.2316], ["C", 0.0, 0.8333, 0.2316], ["C", 0.0, 0.3333, 0.2316], ["H", 0.1667, 0.6667, 0.2547], ["H", 0.3333, 0.0, 0.2547], ["H", 0.1667, 0.1667, 0.2547], ["H", 0.3333, 0.5, 0.2547], ["H", 0.5, 0.8333, 0.2547], ["H", 0.5, 0.3333, 0.2547], ["H", 0.6667, 0.6667, 0.2547], ["H", 0.8333, 0.0, 0.2547], ["H", 0.6667, 0.1667, 0.2547], ["H", 0.8333, 0.5, 0.2547], ["H", 0.0, 0.8333, 0.2547], ["H", 0.0, 0.3333, 0.2547], ["O", 0.8176, 0.1602, 0.6263], ["O", 0.2988, 0.0203, 0.6995], ["O", 0.3328, 0.5227, 0.6853], ["Si", 0.0001, 0.8538, 0.6425], ["O", 0.8655, 0.6857, 0.8968], ["O", 0.9853, 0.1148, 0.9138], ["Si", 0.4926, 0.3184, 0.64], ["Si", 0.7532, 0.2927, 0.9416], ["O", 0.1347, 0.6134, 0.676], ["Si", 0.9888, 0.5024, 0.6927], ["O", 0.6795, 0.082, 0.6741], ["O", 0.8608, 0.6702, 0.9601], ["Si", 0.6619, 0.8359, 0.9288], ["Si", 0.6466, 0.2114, 0.7407], ["O", 0.3249, 0.6398, 0.9661], ["O", 0.3458, 0.2547, 0.7257], ["O", 0.3572, 0.0943, 0.8348], ["Si", 0.3126, 0.4909, 0.9522], ["O", 0.7829, 0.2003, 0.7258], ["Si", 0.7074, 0.8538, 0.8378], ["O", 0.3511, 0.179, 0.6263], ["O", 0.671, 0.1742, 0.8362], ["O", 0.31, 0.6445, 0.8748], ["Sc", 0.0612, 0.4798, 0.924], ["O", 0.0852, 0.9077, 0.8636], ["Si", 0.9962, 0.448, 0.831], ["O", 0.4975, 0.9974, 0.9671], ["O", 0.631, 0.8196, 0.963], ["O", 0.6698, 0.8778, 0.6304], ["O", 0.175, 0.8439, 0.967], ["O", 0.2067, 0.3616, 0.7533], ["Si", 0.4541, 0.0835, 0.944], ["O", 0.189, 0.1699, 0.6774], ["Si", 0.2122, 0.942, 0.8395], ["O", 0.4645, 0.5776, 0.7387], ["O", 0.8603, 0.7038, 0.6303], ["O", 0.5663, 0.8268, 0.8561], ["O", 0.5127, 0.0556, 0.73], ["O", 0.2673, 0.6187, 0.7648], ["O", 0.804, 0.6211, 0.7852], ["O", 0.1268, 0.9044, 0.8088], ["O", 0.519, 0.0048, 0.6285], ["O", 0.4749, 0.2847, 0.6745], ["O", 0.8724, 0.278, 0.9161], ["O", 0.8175, 0.8533, 0.8617], ["Si", 0.525, 0.5537, 0.8209], ["Si", 0.9181, 0.7049, 0.76], ["Si", 0.1622, 0.6495, 0.7447], ["O", 0.5356, 0.7667, 0.6941], ["O", 0.274, 0.7858, 0.7232], ["O", 0.6911, 0.99, 0.9162], ["Si", 0.1996, 0.6498, 0.8522], ["O", 0.3406, 0.9574, 0.9216], ["Sc", 0.3589, 0.725, 0.6731], ["O", 0.6787, 0.3447, 0.9672], ["O", 0.0104, 0.4781, 0.628], ["O", 0.1627, 0.5634, 0.8209], ["O", 0.4082, 0.5048, 0.7948], ["O", 0.093, 0.9415, 0.9217], ["O", 0.3257, 0.6528, 0.631], ["O", 0.9012, 0.0766, 0.6874], ["Si", 0.3407, 0.9604, 0.7282], ["Si", 0.977, 0.9841, 0.9325], ["O", 0.9988, 0.9899, 0.6267], ["O", 0.6088, 0.5518, 0.6968], ["Si", 0.8428, 0.1227, 0.9044], ["O", 0.8617, 0.4516, 0.8155], ["O", 0.1636, 0.3158, 0.6262], ["O", 0.8252, 0.4588, 0.9241], ["O", 0.2723, 0.97, 0.7586], ["Sc", 0.5452, 0.2119, 0.814], ["O", 0.0022, 0.0188, 0.966], ["Si", 0.8046, 0.147, 0.8376], ["O", 0.4962, 0.4668, 0.6292], ["Si", 0.7918, 0.5545, 0.8163], ["O", 0.4737, 0.5507, 0.8544], ["O", 0.5958, 0.1875, 0.9252], ["O", 0.2497, 0.8153, 0.8471], ["O", 0.3677, 0.1507, 0.963], ["O", 0.0137, 0.4921, 0.9643], ["O", 0.142, 0.8464, 0.6299], ["Si", 0.4885, 0.6023, 0.7033], ["O", 0.9846, 0.8768, 0.7627], ["O", 0.8063, 0.1975, 0.9646], ["O", 0.6527, 0.3558, 0.7266], ["O", 0.7747, 0.0028, 0.8199], ["O", 0.83, 0.6464, 0.7307], ["Si", 0.1775, 0.8616, 0.933], ["O", 0.6405, 0.3267, 0.628], ["Si", 0.3408, 0.5176, 0.7633], ["Si", 0.2009, 0.2124, 0.745], ["O", 0.818, 0.8475, 0.9263], ["O", 0.075, 0.6921, 0.922], ["O", 0.1925, 0.1411, 0.7765], ["O", 0.8435, 0.5115, 0.6874], ["O", 0.8381, 0.1243, 0.8702], ["O", 0.5432, 0.7058, 0.9077], ["Si", 0.6739, 0.0283, 0.6409], ["O", 0.61, 0.4542, 0.8207], ["O", 0.0685, 0.0875, 0.7261], ["O", 0.0418, 0.5146, 0.7261], ["O", 0.9576, 0.2841, 0.8268], ["O", 0.4617, 0.4929, 0.963], ["Si", 0.0346, 0.049, 0.6914], ["O", 0.0338, 0.5256, 0.8643], ["O", 0.1801, 0.3438, 0.9669], ["O", 0.9507, 0.3368, 0.6823], ["O", 0.6266, 0.2188, 0.775], ["O", 0.0595, 0.6856, 0.7645], ["O", 0.8738, 0.665, 0.8416], ["Sc", 0.145, 0.444, 0.6513], ["Si", 0.9169, 0.7814, 0.8675], ["Si", 0.3323, 0.186, 0.6933], ["O", 0.9975, 0.8921, 0.6771], ["Si", 0.1432, 0.9709, 0.7772], ["O", 0.2472, 0.4816, 0.9206], ["Si", 0.892, 0.6286, 0.9277], ["Si", 0.4751, 0.6795, 0.8751], ["O", 0.6532, 0.7191, 0.8152], ["Si", 0.8254, 0.1725, 0.6936], ["Si", 0.725, 0.5114, 0.71]]}, "definitions": "The barrier for holes is the channel's valence edge less the insulator's, and that for electrons is the insulator's conduction edge less the channel's. By our own rule, the glass's valence edge passes over one filled level for every 20 anions, which in oxides usually puts it 0.2 to 0.7 eV under the highest, and with nitrogen can put it further. Its conduction edge passes over up to as many empty levels that are spread over fewer than ten atoms.", "run_times": ["r²SCAN and HSE06 on the channel's crystal (8 atoms): 8 s on 16 vCPUs (Intel Xeon).", "melt, quench and vibrations of the glass with PET-MAD, 6 runs (115 atoms): 929 to 3,135 s each on 4 vCPUs (AMD EPYC, Intel Xeon).", "r²SCAN relaxation of the glass in the DFT code, 6 runs (115 atoms): 183 to 496 s each on 16 vCPUs (AMD EPYC, Intel Xeon).", "levels of the glass in the DFT code, once with HSE06 and twice with dielectric-dependent PBE0, 6 runs (115 atoms): 244 to 432 s each on 16 vCPUs (AMD EPYC, Intel Xeon).", "melt and quench of the insulator on the channel with PET-MAD, 10 runs (289 atoms): 1,184 to 4,136 s each on 16 vCPUs (AMD EPYC, Intel Xeon).", "r²SCAN relaxation of the stack in the DFT code, 10 runs (385 atoms): 173 to 745 s each on 16 vCPUs (AMD EPYC, Intel Xeon)."]}